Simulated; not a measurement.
{"formula": "MgB12C2", "space_group": "Imma", "property": "surface energy and band edges", "of": {"face": "(0 1 1)", "termination": "2 B, with Mg at 0.10 Å beneath it as cut"}, "method": {"name": "r²SCAN on a slab, with HSE06 for the band edges that are marked so", "program": "dft", "known_error": "In our tests on ten faces, ionisation energies were on average 0.4 eV off in HSE06 and 0.8 in r²SCAN, and up to 1.1 and 1.7 too low (MgO), and seven faces' affinities 0.3 and 0.4 eV off on average, and up to 0.9 and 1.2; the surface energy is untested."}, "notes": ["The band edges given are the crystal's own.", "Broken B–B bonds may be left dangling, and a face that rebonds can have a far lower energy and other band edges.", "The surface stress is rough: in our test on one face of a metal, it went from 0.8 to 1.9 N/m with the mesh and the thickness.", "The cut breaks 28.3 B–B (1.75 to 1.86 Å) bonds per nm², for the two new faces together.", "The slab is bare and stoichiometric. A learned potential (PET-OMat) chose its cut and starting positions, from which r²SCAN relaxed it, with its middle held. A reconstruction may have been missed.", "The remaining notes are on the crystal's structure and ground state.", "The gap in r²SCAN is typically 20 to 30% too narrow, by our tests."], "caution": "Some of these results are doubtful; see the notes after them.", "values": {"surface_energy_J_per_m2": 3.26, "ionisation_energy_eV": 5.41, "electron_affinity_eV": 3.0, "ionisation_energy_hse06_eV": 5.75, "electron_affinity_hse06_eV": 2.81, "work_function_eV": 4.64, "gap_at_face_eV": 0.0, "tensile_surface_stress_averaged_over_directions_N_per_m": 0.5, "outer_atoms_move_out_from_slab_middle_A": {"B": -0.1}}, "structure": {"cell": {"a": 5.603, "b": 9.802, "c": 7.916}, "sites": [["Mg", "4e", 0, 0.25, 0.1379], ["B", "8h", 0, 0.0936, 0.6814], ["B", "8h", 0, 0.1671, 0.4794], ["B", "16j", 0.1615, 0.0641, 0.3396], ["B", "16j", 0.2396, 0.085, 0.948], ["C", "8h", 0, 0.1619, 0.871]], "relaxed_in": "r²SCAN", "starting_structure": "a calculated one from the Materials Project", "slab": {"atoms": 90, "thickness_A": 18.5, "surface_cell": {"a": 5.6, "b": 6.89, "gamma": 66.0}}}, "ground_state": {"method": "r²SCAN", "program": "dft", "energy_above_hull_meV_per_atom": 0, "magnetic_order": "none"}, "notes_on_the_results": {"notes": ["The face has states of its own at the Fermi level. Moments or a larger reconstruction could open a gap and lower the energy.", "HSE06 was run on a mesh that is coarse for a slab with no gap, so its band edges are less sure."]}, "run_times": {"this_property": ["The learned potential PET-OMat, first guess at the structure, which DFT may not use (30 atoms): 10 s on 4 vCPUs (AMD EPYC).", "The learned potential PET-OMat, screening and relaxations of candidate slabs, 4 runs: from 2.8 min (at most 128 atoms, 1 face) to 8.1 min (at most 128 atoms, 11 faces) on 16 vCPUs, summing to 18 min.", "r²SCAN single point, 16 runs: from 8 s (60 atoms, 16 k-points, cell with vacuum) to 1.9 min (150 atoms, 70 k-points, cell with vacuum) on 16 vCPUs (AMD EPYC), summing to 12 min.", "r²SCAN single point, 2 runs (30 atoms): 12 s (54 k-points) and 15 s (60 k-points) on 4 vCPUs (AMD EPYC).", "r²SCAN relaxation in a fixed cell, 11 runs (cell with vacuum): from 18 s (60 atoms, 9 k-points, 9 steps) to 93 s (150 atoms, 35 k-points, 5 steps) on 16 vCPUs (AMD EPYC), summing to 7.4 min.", "HSE06 single point with band energies (30 atoms, 45 k-points, bands at 8 k-points): 21 s on 16 vCPUs (AMD EPYC).", "r²SCAN single point with band energies (30 atoms, 45 k-points, bands at 1 k-point): 9 s on 4 vCPUs (AMD EPYC).", "r²SCAN single point with band energies (150 atoms, 9 k-points, bands at 13 k-points, cell with vacuum): 43 s on 16 vCPUs (AMD EPYC).", "HSE06 single point, 4 runs (cell with vacuum): from 41 s (90 atoms, 4 k-points) to 2.1 min (90 atoms, 12 k-points) on 16 vCPUs (AMD EPYC), summing to 5.9 min.", "Together these used 12 vCPU-hours.", "These runs were for 4 cuts of its faces together."]}}